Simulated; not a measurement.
{"formula": "WOCl4", "space_group": "I4", "property": "the formation energy and the cohesive energy", "method": {"name": "the RPA on formation and cohesion, starting from the crystal as relaxed in r²SCAN+rVV10", "program": "VASP 6.6.1", "as_run": ["VASP calculated the energy by the RPA, with exact exchange, on r²SCAN's orbitals, for the structure that r²SCAN+rVV10 relaxed, and moved no atom."], "by_quantity": ["formation energy, cohesive energy: RPA"], "in_general": "Exact exchange plus correlation in the random-phase approximation (RPA), on r²SCAN's orbitals, for the relaxed crystal, its elements and most free atoms, without vibrations. It takes metals and magnets. In our tests it missed 41 measured formation enthalpies by 0.05 eV per atom on average, and r²SCAN by 0.07. Twelve light insulators' cohesive energies were 0.1 to 0.4 eV per atom below the measurements in Goldzak et al. (2022). VASP gives the exchange and correlation energies. In a second check, our DFT code repeats them for the crystal and most elements, but no free atom. Our own scripts combine and extrapolate runs with several cutoffs, k-meshes, boxes and frozen cores.", "caveats": ["The error is judged from the changes with the k-mesh and from tests against a second program. The cohesive energy's error also has an allowance for the free atoms, which is largest, and partly a guess, for an open d shell. Both errors leave out the RPA's own error.", "The RPA's orbitals, r²SCAN's and not PBEsol's, were chosen here partly because they matched measured energies and volumes slightly better, in tests that may have included this crystal."]}, "notes": ["VASP calculated the energy by the RPA, with exact exchange, on r²SCAN's orbitals, for the structure that r²SCAN+rVV10 relaxed, and moved no atom.", "The error is judged from the changes with the k-mesh and from tests against a second program. The cohesive energy's error also has an allowance for the free atoms, which is largest, and partly a guess, for an open d shell. Both errors leave out the RPA's own error. The calculations went as far as 64 k-points for WOCl₄."], "values": {"formation_energy_by_the_RPA_in_eV_per_atom": -1.23, "cohesive_energy_by_the_RPA_in_eV_per_atom": 3.82}, "structure": {"cell": {"a": 8.429, "c": 3.901}, "sites": [["W", "2a", 0, 0, 0], ["O", "2a", 0, 0, 0.4438], ["Cl", "8c", 0.0705, 0.7396, 0.9256]], "relaxed_in": "r²SCAN+rVV10", "starting_structure": "a measured one from the Crystallography Open Database"}, "notes_on_the_results": {"notes": ["Formation energy by the RPA: −1.23 ± 0.03 eV per atom, from bcc W (space group Im-3m), O₂ molecules and Cl₂ molecules, whose energies were found beforehand. Solid W is as r²SCAN+rVV10 relaxed it.", "r²SCAN+rVV10 itself gives a formation energy of −1.439 eV per atom.", "Cohesive energy by the RPA: 3.82 ± 0.05 eV per atom, from free atoms, without zero-point motion. For comparison, it gives 8.43 for bcc W, 2.46 for O₂ molecules and 1.16 for Cl₂ molecules, in eV per atom.", "r²SCAN+rVV10 itself gives a cohesive energy of 4.19 eV per atom. On the same structure as the RPA, exact exchange alone gives 1.7 eV per atom. All of these leave out spin–orbit coupling, which lowers a free atom of W, whose shell is open. That alone would make a measured cohesive energy lower, by up to about 0.09 eV per atom."], "on_the_method": {"uncertainty_of_the_calculation": {"formation energy": "0.03 eV per atom", "cohesive energy": "0.05 eV per atom"}}}, "run_times": {"this_calculation": ["Choice of k-meshes: 1 s on 4 vCPUs (AMD EPYC).", "VASP, r²SCAN ground state, 3 runs (6 atoms): from 20 s (3×3×3 k-mesh) to 2.2 min (648 k-points) on 16 vCPUs, summing to 3.5 min.", "VASP, RPA@r²SCAN total energy with its ground state (6 atoms, 3×3×3 k-mesh, 540 eV cutoff, all bands, 360 eV response cutoff): 93 min on 32 vCPUs (AMD EPYC).", "VASP, RPA@r²SCAN total energy at reduced cutoffs with its ground state, 2 runs (6 atoms, 400 eV cutoff, bands to 220 eV, 150 eV response cutoff): 2.1 min (3×3×3 k-mesh) and 12 min (4×4×4 k-mesh) on 32 vCPUs.", "Together these used 58 vCPU-hours."]}}